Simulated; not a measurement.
{"formula": "HfPdZn11", "space_group": "C2/m", "property": "Bader charges", "method": {"name": "r²SCAN, with Bader's analysis of the density", "program": "our DFT code", "known_error": "In our tests on over 100 crystals, our DFT code's and VASP's mean charges of an element differed by 0.01 e in the median, and by about 0.3 e at most, in perchlorates, where our DFT code's match a calculation with all the electrons."}, "notes": ["Sites are numbered by element in the order of the structure's list, and are given only where an element's atoms differ by 0.05 e or more.", "A Bader charge is not an oxidation state: in a salt it's usually smaller, and in an alloy it also counts how the atoms share the space.", "Our own script averages the atoms' charges, and gives any maximum of the density on a bond between two like atoms of a non-metal or metalloid to those atoms.", "Electrons between the atoms, as in an electride, count as an atom's unless the density has a maximum there.", "The values leave out spin–orbit coupling."], "structure": {"cell": {"a": 5.06, "b": 12.245, "c": 6.626, "beta": 112.21}, "sites": [["Hf", "2a", 0, 0, 0], ["Pd", "2c", 0, 0, 0.5], ["Zn", "2d", 0, 0.5, 0.5], ["Zn", "4e", 0.25, 0.25, 0], ["Zn", "8j", 0.1007, 0.3942, 0.2095], ["Zn", "8j", 0.1687, 0.1748, 0.3502]], "relaxed_in": "r²SCAN", "starting_structure": "a calculated one from the Alexandria database"}, "values": {"mean_charges_e": {"Hf": 1.5, "Pd": -0.87, "Zn": -0.06}, "charges_of_unlike_sites_e": {"Zn1": 0.06, "Zn2": -0.15, "Zn3": -0.1, "Zn4": 0.0}, "mean_basin_volumes_Å3": {"Hf": 16.6, "Pd": 17.6, "Zn": 14.2}}, "ground_state": {"method": "r²SCAN", "program": "our DFT code", "energy_above_hull_meV_per_atom": 31, "magnetic_order": "none"}, "run_times": {"this_property": ["Our DFT code, r²SCAN single point with Bader charges (13 atoms, 480 k-points): 23 s on 16 vCPUs (AMD EPYC)."]}}